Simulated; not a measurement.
{"material": "amorphous Zn₀.₇Al₀.₃O₁.₁₅ on GaN", "family": "amorphous insulators on GaN and silicon carbide", "design": {"channel": "GaN", "host": "Zn", "guest": "Al", "share": 0.3, "nitrogen": 0}, "what": "one periodic stack of amorphous Zn₀.₇Al₀.₃O₁.₁₅ and GaN(0001), with two interfaces", "formula": "Al20Ga120Zn46H18N120O85", "method": "Quenched from the melt with the learned potential PET-MAD, and partly relaxed in r²SCAN with the channel's inner planes held. The barriers use this stack's line-up, HSE06 edges for the channel, and dielectric-dependent PBE0 edges for the vibrating glass. The channel is two mirrored halves, whose backs are capped with hydrogen and face each other across a gap.", "check_against_measurements": {"summary": "Barriers for holes were compared with 18 photoemission values from three groups, mostly of simple oxides on GaN. A change of insulator within one group's values was 0.63 eV off, against 1.03 eV for predicting no change, but among the metal oxides alone it was hardly better than predicting no change. Barriers for electrons failed the same check (1.6 eV off, no better than no change), and oxynitrides, the interface's own dipole and the other properties are unchecked.", "properties": {"barrier for holes": {"bar": "missed, with an error in a change of 0.63 eV, where 0.5 was allowed and predicting no change gives 1.03", "least_change_taken_as_resolved": "0.65 eV"}}, "failed": {"barrier for electrons": "an error in a change of 1.63 eV, against a bar of 0.50 and 1.60 for predicting no change"}}, "known_limit": "Against 12 measured cases on GaN and SiC, ten of this method's conduction edges were within about 0.8 eV, as often high as low. MgO's was about 3 eV too low, and that of an oxide of Al and Ti 1.5 eV too high. So a change in the barrier for electrons between insulators was no better than predicting none.", "caveats": ["By our own rule, a cell is partly crystallised if its cations' strongest Bragg peak is over half a perfect crystal's. Glassy ones have 0.15 to 0.4 of it, and some lie between.", "The hybrid's gaps of these glasses can miss those of real films by about 2 eV either way. Silica's is 9.9 eV against a measured 8.9 (Afanas'ev and Stesmans, 2000), and MgO's barriers on GaN are 2.3 eV for holes and 0.1 for electrons, against a measured 1.2 and 2.8 (Supardan and colleagues, 2019)."], "against_photoemission": "This very pair wasn't compared. In the check's ZnO on GaN, the barrier for holes is 0.71 eV below one group's measured value. This design may miss by another amount.", "quench_ps": 14.1, "partly_crystallised": false, "strongest_bragg_peak_of_the_cations": 0.327, "barriers_ev": {"electrons": 0.382, "holes": 0.916}, "r2scan_gap_at_one_k_point_ev": 1.922, "largest_force_left_ev_angstrom": 0.041, "structure_from_learned_potential": {"lattice_angstrom": [[9.567, 5.524, 0.0], [-9.567, 5.524, 0.0], [0.0, 0.0, 48.682]], "sites_fractional": [["Ga", 0.0061, 0.5055, 0.5749], ["Ga", 0.1719, 0.8366, 0.5749], ["Ga", 0.0035, 0.001, 0.574], ["Ga", 0.1697, 0.3366, 0.5772], ["Ga", 0.3384, 0.6695, 0.5757], ["Ga", 0.3369, 0.1706, 0.5767], ["Ga", 0.5003, 0.4983, 0.578], ["Ga", 0.6708, 0.8353, 0.5757], ["Ga", 0.5069, 0.0034, 0.5771], ["Ga", 0.6724, 0.3355, 0.5769], ["Ga", 0.8368, 0.6673, 0.5767], ["Ga", 0.8374, 0.1724, 0.5727], ["N", 0.1734, 0.6718, 0.5625], ["N", 0.3393, 0.0042, 0.5636], ["N", 0.1694, 0.1699, 0.563], ["N", 0.3367, 0.5009, 0.5637], ["N", 0.5051, 0.836, 0.5629], ["N", 0.504, 0.3352, 0.5641], ["N", 0.6683, 0.6656, 0.5642], ["N", 0.8367, 0.0015, 0.5626], ["N", 0.6679, 0.1693, 0.5625], ["N", 0.8372, 0.5032, 0.5629], ["N", 0.0023, 0.8333, 0.5629], ["N", 0.0065, 0.339, 0.5622], ["Ga", 0.1678, 0.6673, 0.5226], ["Ga", 0.3347, 0.0009, 0.5233], ["Ga", 0.1675, 0.1678, 0.523], ["Ga", 0.3338, 0.4998, 0.5234], ["Ga", 0.5005, 0.834, 0.523], ["Ga", 0.5006, 0.3338, 0.5235], ["Ga", 0.6666, 0.666, 0.5235], ["Ga", 0.8333, 0.9996, 0.5224], ["Ga", 0.6658, 0.1669, 0.5227], ["Ga", 0.8335, 0.5002, 0.523], ["Ga", 1.0, 0.8326, 0.5227], ["Ga", 0.0018, 0.3347, 0.5225], ["N", 0.0, 0.5, 0.5099], ["N", 0.1667, 0.8333, 0.5099], ["N", 0.0, 0.0, 0.5099], ["N", 0.1667, 0.3333, 0.5099], ["N", 0.3333, 0.6667, 0.5099], ["N", 0.3333, 0.1667, 0.5099], ["N", 0.5, 0.5, 0.5099], ["N", 0.6667, 0.8333, 0.5099], ["N", 0.5, 0.0, 0.5099], ["N", 0.6667, 0.3333, 0.5099], ["N", 0.8333, 0.6667, 0.5099], ["N", 0.8333, 0.1667, 0.5099], ["Ga", 0.0, 0.5, 0.4696], ["Ga", 0.1667, 0.8333, 0.4696], ["Ga", 0.0, 0.0, 0.4696], ["Ga", 0.1667, 0.3333, 0.4696], ["Ga", 0.3333, 0.6667, 0.4696], ["Ga", 0.3333, 0.1667, 0.4696], ["Ga", 0.5, 0.5, 0.4696], ["Ga", 0.6667, 0.8333, 0.4696], ["Ga", 0.5, 0.0, 0.4696], ["Ga", 0.6667, 0.3333, 0.4696], ["Ga", 0.8333, 0.6667, 0.4696], ["Ga", 0.8333, 0.1667, 0.4696], ["N", 0.1667, 0.6667, 0.4565], ["N", 0.3333, 1.0, 0.4565], ["N", 0.1667, 0.1667, 0.4565], ["N", 0.3333, 0.5, 0.4565], ["N", 0.5, 0.8333, 0.4565], ["N", 0.5, 0.3333, 0.4565], ["N", 0.6667, 0.6667, 0.4565], ["N", 0.8333, 1.0, 0.4565], ["N", 0.6667, 0.1667, 0.4565], ["N", 0.8333, 0.5, 0.4565], ["N", 0.0, 0.8333, 0.4565], ["N", 1.0, 0.3333, 0.4565], ["Ga", 0.1667, 0.6667, 0.4163], ["Ga", 0.3333, 1.0, 0.4163], ["Ga", 0.1667, 0.1667, 0.4163], ["Ga", 0.3333, 0.5, 0.4163], ["Ga", 0.5, 0.8333, 0.4163], ["Ga", 0.5, 0.3333, 0.4163], ["Ga", 0.6667, 0.6667, 0.4163], ["Ga", 0.8333, 1.0, 0.4163], ["Ga", 0.6667, 0.1667, 0.4163], ["Ga", 0.8333, 0.5, 0.4163], ["Ga", 0.0, 0.8333, 0.4163], ["Ga", 1.0, 0.3333, 0.4163], ["N", 0.0, 0.5, 0.4032], ["N", 0.1667, 0.8333, 0.4032], ["N", 0.0, 0.0, 0.4032], ["N", 0.1667, 0.3333, 0.4032], ["N", 0.3333, 0.6667, 0.4032], ["N", 0.3333, 0.1667, 0.4032], ["N", 0.5, 0.5, 0.4032], ["N", 0.6667, 0.8333, 0.4032], ["N", 0.5, 0.0, 0.4032], ["N", 0.6667, 0.3333, 0.4032], ["N", 0.8333, 0.6667, 0.4032], ["N", 0.8333, 0.1667, 0.4032], ["Ga", 0.0, 0.5, 0.3629], ["Ga", 0.1667, 0.8333, 0.3629], ["Ga", 0.0, 0.0, 0.3629], ["Ga", 0.1667, 0.3333, 0.3629], ["Ga", 0.3333, 0.6667, 0.3629], ["Ga", 0.3333, 0.1667, 0.3629], ["Ga", 0.5, 0.5, 0.3629], ["Ga", 0.6667, 0.8333, 0.3629], ["Ga", 0.5, 0.0, 0.3629], ["Ga", 0.6667, 0.3333, 0.3629], ["Ga", 0.8333, 0.6667, 0.3629], ["Ga", 0.8333, 0.1667, 0.3629], ["N", 0.1667, 0.6667, 0.3498], ["N", 0.3333, 1.0, 0.3498], ["N", 0.1667, 0.1667, 0.3498], ["N", 0.3333, 0.5, 0.3498], ["N", 0.5, 0.8333, 0.3498], ["N", 0.5, 0.3333, 0.3498], ["N", 0.6667, 0.6667, 0.3498], ["N", 0.8333, 1.0, 0.3498], ["N", 0.6667, 0.1667, 0.3498], ["N", 0.8333, 0.5, 0.3498], ["N", 0.0, 0.8333, 0.3498], ["N", 1.0, 0.3333, 0.3498], ["H", 0.3333, 1.0, 0.3288], ["H", 0.1667, 0.1667, 0.3288], ["H", 0.3333, 0.5, 0.3288], ["H", 0.5, 0.8333, 0.3288], ["H", 0.6667, 0.6667, 0.3288], ["H", 0.6667, 0.1667, 0.3288], ["H", 0.8333, 0.5, 0.3288], ["H", 0.0, 0.8333, 0.3288], ["H", 1.0, 0.3333, 0.3288], ["Ga", 0.9981, 0.4946, 0.9986], ["Ga", 0.1646, 0.8294, 0.002], ["Ga", 0.0001, 0.9987, 0.0017], ["Ga", 0.1642, 0.3289, 0.9979], ["Ga", 0.3292, 0.6602, 0.0015], ["Ga", 0.3333, 0.1598, 0.9994], ["Ga", 0.4984, 0.4919, 0.0], ["Ga", 0.6637, 0.8274, 0.0006], ["Ga", 0.4988, 0.9953, 0.0001], ["Ga", 0.6688, 0.3314, 0.0006], ["Ga", 0.8297, 0.6637, 0.9991], ["Ga", 0.8292, 0.1582, 0.9993], ["N", 0.1618, 0.6602, 0.0134], ["N", 0.3329, 0.995, 0.0137], ["N", 0.1693, 0.166, 0.0128], ["N", 0.3316, 0.4932, 0.0126], ["N", 0.4967, 0.8277, 0.014], ["N", 0.5005, 0.3284, 0.0134], ["N", 0.6635, 0.6604, 0.0128], ["N", 0.8309, 0.9942, 0.0137], ["N", 0.6658, 0.1636, 0.0127], ["N", 0.8342, 0.4998, 0.0125], ["N", 0.9966, 0.8289, 0.0136], ["N", 0.9959, 0.3271, 0.0123], ["Ga", 0.1656, 0.6653, 0.0535], ["Ga", 0.3338, 1.0, 0.0535], ["Ga", 0.1677, 0.1675, 0.053], ["Ga", 0.3329, 0.4984, 0.053], ["Ga", 0.4996, 0.8328, 0.0536], ["Ga", 0.5001, 0.3327, 0.0533], ["Ga", 0.6665, 0.6659, 0.0531], ["Ga", 0.8331, 0.9996, 0.0535], ["Ga", 0.6669, 0.1663, 0.0531], ["Ga", 0.8342, 0.5005, 0.0529], ["Ga", 0.9992, 0.8326, 0.0535], ["Ga", 0.9997, 0.3326, 0.0526], ["N", 0.0, 0.5, 0.0665], ["N", 0.1667, 0.8333, 0.0665], ["N", 0.0, 0.0, 0.0665], ["N", 0.1667, 0.3333, 0.0665], ["N", 0.3333, 0.6667, 0.0665], ["N", 0.3333, 0.1667, 0.0665], ["N", 0.5, 0.5, 0.0665], ["N", 0.6667, 0.8333, 0.0665], ["N", 0.5, 0.0, 0.0665], ["N", 0.6667, 0.3333, 0.0665], ["N", 0.8333, 0.6667, 0.0665], ["N", 0.8333, 0.1667, 0.0665], ["Ga", 0.0, 0.5, 0.1067], ["Ga", 0.1667, 0.8333, 0.1067], ["Ga", 0.0, 0.0, 0.1067], ["Ga", 0.1667, 0.3333, 0.1067], ["Ga", 0.3333, 0.6667, 0.1067], ["Ga", 0.3333, 0.1667, 0.1067], ["Ga", 0.5, 0.5, 0.1067], ["Ga", 0.6667, 0.8333, 0.1067], ["Ga", 0.5, 0.0, 0.1067], ["Ga", 0.6667, 0.3333, 0.1067], ["Ga", 0.8333, 0.6667, 0.1067], ["Ga", 0.8333, 0.1667, 0.1067], ["N", 0.1667, 0.6667, 0.1199], ["N", 0.3333, 1.0, 0.1199], ["N", 0.1667, 0.1667, 0.1199], ["N", 0.3333, 0.5, 0.1199], ["N", 0.5, 0.8333, 0.1199], ["N", 0.5, 0.3333, 0.1199], ["N", 0.6667, 0.6667, 0.1199], ["N", 0.8333, 1.0, 0.1199], ["N", 0.6667, 0.1667, 0.1199], ["N", 0.8333, 0.5, 0.1199], ["N", 0.0, 0.8333, 0.1199], ["N", 1.0, 0.3333, 0.1199], ["Ga", 0.1667, 0.6667, 0.1601], ["Ga", 0.3333, 1.0, 0.1601], ["Ga", 0.1667, 0.1667, 0.1601], ["Ga", 0.3333, 0.5, 0.1601], ["Ga", 0.5, 0.8333, 0.1601], ["Ga", 0.5, 0.3333, 0.1601], ["Ga", 0.6667, 0.6667, 0.1601], ["Ga", 0.8333, 1.0, 0.1601], ["Ga", 0.6667, 0.1667, 0.1601], ["Ga", 0.8333, 0.5, 0.1601], ["Ga", 0.0, 0.8333, 0.1601], ["Ga", 1.0, 0.3333, 0.1601], ["N", 0.0, 0.5, 0.1732], ["N", 0.1667, 0.8333, 0.1732], ["N", 0.0, 0.0, 0.1732], ["N", 0.1667, 0.3333, 0.1732], ["N", 0.3333, 0.6667, 0.1732], ["N", 0.3333, 0.1667, 0.1732], ["N", 0.5, 0.5, 0.1732], ["N", 0.6667, 0.8333, 0.1732], ["N", 0.5, 0.0, 0.1732], ["N", 0.6667, 0.3333, 0.1732], ["N", 0.8333, 0.6667, 0.1732], ["N", 0.8333, 0.1667, 0.1732], ["Ga", 0.0, 0.5, 0.2134], ["Ga", 0.1667, 0.8333, 0.2134], ["Ga", 0.0, 0.0, 0.2134], ["Ga", 0.1667, 0.3333, 0.2134], ["Ga", 0.3333, 0.6667, 0.2134], ["Ga", 0.3333, 0.1667, 0.2134], ["Ga", 0.5, 0.5, 0.2134], ["Ga", 0.6667, 0.8333, 0.2134], ["Ga", 0.5, 0.0, 0.2134], ["Ga", 0.6667, 0.3333, 0.2134], ["Ga", 0.8333, 0.6667, 0.2134], ["Ga", 0.8333, 0.1667, 0.2134], ["N", 0.1667, 0.6667, 0.2265], ["N", 0.3333, 1.0, 0.2265], ["N", 0.1667, 0.1667, 0.2265], ["N", 0.3333, 0.5, 0.2265], ["N", 0.5, 0.8333, 0.2265], ["N", 0.5, 0.3333, 0.2265], ["N", 0.6667, 0.6667, 0.2265], ["N", 0.8333, 1.0, 0.2265], ["N", 0.6667, 0.1667, 0.2265], ["N", 0.8333, 0.5, 0.2265], ["N", 0.0, 0.8333, 0.2265], ["N", 1.0, 0.3333, 0.2265], ["H", 0.3333, 1.0, 0.2475], ["H", 0.1667, 0.1667, 0.2475], ["H", 0.3333, 0.5, 0.2475], ["H", 0.5, 0.8333, 0.2475], ["H", 0.6667, 0.6667, 0.2475], ["H", 0.6667, 0.1667, 0.2475], ["H", 0.8333, 0.5, 0.2475], ["H", 0.0, 0.8333, 0.2475], ["H", 1.0, 0.3333, 0.2475], ["Zn", 0.8493, 0.3439, 0.6295], ["O", 0.4524, 0.8315, 0.8117], ["Zn", 0.3144, 0.8141, 0.9498], ["Al", 0.0595, 0.0273, 0.8403], ["Zn", 0.9352, 0.5751, 0.883], ["Zn", 0.6985, 0.1515, 0.8472], ["Zn", 0.2448, 0.5718, 0.7343], ["O", 0.9724, 0.3798, 0.6596], ["O", 0.0475, 0.6832, 0.6707], ["O", 0.8274, 0.6617, 0.8017], ["Al", 0.803, 0.6731, 0.9239], ["Zn", 0.6857, 0.4818, 0.7856], ["Zn", 0.1979, 0.5655, 0.8649], ["O", 0.16, 0.8382, 0.9637], ["Zn", 0.9426, 0.4836, 0.69], ["O", 0.3418, 0.4798, 0.7194], ["Al", 0.6993, 0.7133, 0.8], ["O", 0.6856, 0.5256, 0.6699], ["O", 0.4087, 0.6426, 0.9148], ["O", 0.3498, 0.8829, 0.9129], ["O", 0.8138, 0.2877, 0.9156], ["O", 0.5043, 0.864, 0.7596], ["O", 0.9495, 0.1293, 0.9074], ["O", 0.4968, 0.0984, 0.7213], ["Zn", 0.6247, 0.4292, 0.8495], ["O", 0.6423, 0.8168, 0.9628], ["O", 0.6138, 0.2519, 0.8598], ["O", 0.4984, 0.4935, 0.617], ["O", 0.6302, 0.7214, 0.833], ["O", 0.252, 0.5994, 0.6672], ["O", 0.5065, 0.4788, 0.9611], ["O", 0.2642, 0.206, 0.7344], ["O", 0.8368, 0.146, 0.7679], ["O", 0.8566, 0.8197, 0.6735], ["O", 0.4061, 0.7273, 0.867], ["O", 0.5543, 0.381, 0.7211], ["Zn", 0.3435, 0.2969, 0.6446], ["O", 0.0827, 0.8978, 0.8227], ["Al", 0.8152, 0.2715, 0.7864], ["O", 0.0185, 0.5203, 0.6126], ["Zn", 0.3496, 0.0561, 0.9256], ["O", 0.378, 0.1693, 0.963], ["Zn", 0.0183, 0.2518, 0.6752], ["O", 0.3615, 0.7507, 0.7117], ["Zn", 0.4821, 0.5649, 0.8896], ["O", 0.4754, 0.2552, 0.6662], ["O", 0.2244, 0.1034, 0.9088], ["Al", 0.3533, 0.7784, 0.7815], ["Zn", 0.5051, 0.6682, 0.6299], ["O", 0.3439, 0.6719, 0.6138], ["Al", 0.6936, 0.6727, 0.6844], ["O", 0.3413, 0.8809, 0.6678], ["O", 0.714, 0.9745, 0.718], ["O", 0.1734, 0.85, 0.6138], ["Zn", 0.6497, 0.2801, 0.7344], ["Zn", 0.6335, 0.9738, 0.7894], ["Al", 0.9528, 0.2868, 0.8968], ["Zn", 0.6921, 0.0174, 0.6292], ["Al", 0.2215, 0.7207, 0.6864], ["O", 0.2266, 0.1619, 0.8491], ["Zn", 0.4101, 0.6271, 0.6892], ["O", 0.3112, 0.6466, 0.9635], ["Zn", 0.9931, 0.1489, 0.947], ["Zn", 0.9986, 0.1622, 0.6263], ["O", 0.9894, 0.1199, 0.8224], ["O", 0.1443, 0.3238, 0.9603], ["Al", 0.1713, 0.9451, 0.7912], ["Zn", 0.509, 0.9339, 0.7218], ["O", 0.68, 0.3553, 0.9617], ["O", 0.1618, 0.3335, 0.6155], ["O", 0.9868, 0.4799, 0.9605], ["Zn", 0.7818, 0.9932, 0.885], ["Zn", 0.5217, 0.5132, 0.7387], ["Al", 0.6513, 0.9701, 0.9481], ["Zn", 0.3518, 0.8372, 0.6308], ["Zn", 0.9638, 0.6859, 0.83], ["Zn", 0.0475, 0.856, 0.6842], ["O", 0.189, 0.4215, 0.8381], ["Zn", 0.0119, 0.6711, 0.632], ["O", 0.7549, 0.3443, 0.6985], ["Al", 0.0122, 0.2829, 0.8338], ["O", 0.5194, 0.9939, 0.6149], ["O", 0.9676, 0.3561, 0.8057], ["Zn", 0.1277, 0.7437, 0.7418], ["Al", 0.8346, 0.4132, 0.941], ["Zn", 0.0393, 0.0016, 0.8988], ["O", 0.0114, 0.9939, 0.6136], ["O", 0.4506, 0.4203, 0.8656], ["Zn", 0.3337, 0.3409, 0.8287], ["Zn", 0.8741, 0.1427, 0.7305], ["O", 0.5928, 0.596, 0.7739], ["O", 0.7448, 0.3593, 0.7684], ["Zn", 0.1831, 0.4489, 0.7966], ["O", 0.5043, 0.9744, 0.9625], ["O", 0.6938, 0.3507, 0.6145], ["Zn", 0.6534, 0.2724, 0.897], ["O", 0.3091, 0.1578, 0.6143], ["Al", 0.2427, 0.1896, 0.7705], ["O", 0.8022, 0.5925, 0.8579], ["Al", 0.6123, 0.3662, 0.6884], ["Zn", 0.5103, 0.192, 0.8043], ["Zn", 0.667, 0.4932, 0.6306], ["Zn", 0.8406, 0.8362, 0.6327], ["O", 0.2558, 0.6022, 0.773], ["O", 0.6624, 0.1492, 0.8063], ["O", 0.1741, 0.0107, 0.6616], ["O", 0.8491, 0.6964, 0.9609], ["Zn", 0.6552, 0.809, 0.7467], ["O", 0.8065, 0.1137, 0.9619], ["Zn", 0.1609, 0.4932, 0.6355], ["Al", 0.5116, 0.3267, 0.9494], ["O", 0.6562, 0.689, 0.7183], ["Al", 0.1693, 0.0011, 0.6266], ["O", 0.1027, 0.4511, 0.9015], ["O", 0.9683, 0.8226, 0.9173], ["O", 0.7459, 0.8766, 0.7838], ["O", 0.6249, 0.9342, 0.9123], ["Al", 0.4497, 0.8096, 0.9005], ["O", 0.1645, 0.8872, 0.716], ["O", 0.0845, 0.0238, 0.7735], ["O", 0.0129, 0.9975, 0.9638], ["O", 0.8432, 0.1801, 0.6102], ["O", 0.5375, 0.37, 0.8134], ["O", 0.8557, 0.0695, 0.6561], ["O", 0.2588, 0.3262, 0.79], ["O", 0.924, 0.9345, 0.8658], ["O", 0.0646, 0.6245, 0.855], ["Al", 0.227, 0.3022, 0.71], ["O", 0.6801, 0.6786, 0.9023], ["O", 0.2141, 0.8222, 0.7768], ["O", 0.6582, 0.9663, 0.8547], ["O", 0.5037, 0.2725, 0.9153], ["Al", 0.0166, 0.8504, 0.9519], ["O", 0.901, 0.2513, 0.862], ["O", 0.8435, 0.6723, 0.6158], ["Zn", 0.7747, 0.9392, 0.6848], ["Zn", 0.377, 0.0628, 0.6702], ["O", 0.6819, 0.8387, 0.6144], ["O", 0.5771, 0.714, 0.6669], ["Zn", 0.3401, 0.2371, 0.8828], ["Zn", 0.3152, 0.0668, 0.7261], ["O", 0.8299, 0.5312, 0.9165], ["Zn", 0.4894, 0.6404, 0.9489], ["Zn", 0.1625, 0.4869, 0.9403], ["O", 0.0953, 0.5957, 0.7168], ["O", 0.2201, 0.2927, 0.6735], ["Zn", 0.9298, 0.0458, 0.7859], ["Al", 0.5309, 0.8061, 0.8406], ["O", 0.047, 0.2546, 0.7146], ["Zn", 0.7626, 0.7404, 0.8642], ["O", 0.3345, 0.1057, 0.785]]}, "structure_after_r2scan": {"lattice_angstrom": [[9.567, 5.524, 0.0], [-9.567, 5.524, 0.0], [0.0, 0.0, 48.682]], "sites_fractional": [["Ga", 0.0043, 0.5054, 0.5751], ["Ga", 0.1699, 0.8364, 0.5749], ["Ga", 0.0018, 0.0015, 0.5746], ["Ga", 0.1677, 0.3366, 0.5778], ["Ga", 0.3364, 0.6695, 0.5761], ["Ga", 0.3352, 0.1719, 0.5773], ["Ga", 0.5006, 0.5024, 0.5775], ["Ga", 0.6697, 0.8362, 0.576], ["Ga", 0.5045, 0.0034, 0.5773], ["Ga", 0.6698, 0.3361, 0.5771], ["Ga", 0.8349, 0.6677, 0.5769], ["Ga", 0.8362, 0.1734, 0.573], ["N", 0.1717, 0.6721, 0.5626], ["N", 0.3376, 0.005, 0.5638], ["N", 0.1677, 0.1703, 0.5633], ["N", 0.3343, 0.5012, 0.5638], ["N", 0.5036, 0.8362, 0.5631], ["N", 0.502, 0.3363, 0.5642], ["N", 0.6691, 0.6687, 0.5636], ["N", 0.836, 0.0028, 0.5627], ["N", 0.6663, 0.1697, 0.5626], ["N", 0.8356, 0.5034, 0.563], ["N", 0.0011, 0.8341, 0.563], ["N", 0.0053, 0.3396, 0.5622], ["Ga", 0.1676, 0.6673, 0.5227], ["Ga", 0.3346, 0.0013, 0.5234], ["Ga", 0.1673, 0.168, 0.5232], ["Ga", 0.3333, 0.4998, 0.5235], ["Ga", 0.5004, 0.8339, 0.5232], ["Ga", 0.5003, 0.3338, 0.5237], ["Ga", 0.6668, 0.6665, 0.5234], ["Ga", 0.8334, 0.9998, 0.5226], ["Ga", 0.6656, 0.167, 0.5228], ["Ga", 0.8333, 0.5004, 0.5231], ["Ga", 0.9996, 0.8327, 0.5228], ["Ga", 0.0019, 0.3348, 0.5226], ["N", 0.0, 0.5, 0.5099], ["N", 0.1667, 0.8333, 0.5099], ["N", 0.0, 0.0, 0.5099], ["N", 0.1667, 0.3333, 0.5099], ["N", 0.3333, 0.6667, 0.5099], ["N", 0.3333, 0.1667, 0.5099], ["N", 0.5, 0.5, 0.5099], ["N", 0.6667, 0.8333, 0.5099], ["N", 0.5, 0.0, 0.5099], ["N", 0.6667, 0.3333, 0.5099], ["N", 0.8333, 0.6667, 0.5099], ["N", 0.8333, 0.1667, 0.5099], ["Ga", 0.0, 0.5, 0.4696], ["Ga", 0.1667, 0.8333, 0.4696], ["Ga", 0.0, 0.0, 0.4696], ["Ga", 0.1667, 0.3333, 0.4696], ["Ga", 0.3333, 0.6667, 0.4696], ["Ga", 0.3333, 0.1667, 0.4696], ["Ga", 0.5, 0.5, 0.4696], ["Ga", 0.6667, 0.8333, 0.4696], ["Ga", 0.5, 0.0, 0.4696], ["Ga", 0.6667, 0.3333, 0.4696], ["Ga", 0.8333, 0.6667, 0.4696], ["Ga", 0.8333, 0.1667, 0.4696], ["N", 0.1667, 0.6667, 0.4565], ["N", 0.3333, 1.0, 0.4565], ["N", 0.1667, 0.1667, 0.4565], ["N", 0.3333, 0.5, 0.4565], ["N", 0.5, 0.8333, 0.4565], ["N", 0.5, 0.3333, 0.4565], ["N", 0.6667, 0.6667, 0.4565], ["N", 0.8333, 1.0, 0.4565], ["N", 0.6667, 0.1667, 0.4565], ["N", 0.8333, 0.5, 0.4565], ["N", 0.0, 0.8333, 0.4565], ["N", 1.0, 0.3333, 0.4565], ["Ga", 0.1667, 0.6667, 0.4163], ["Ga", 0.3333, 1.0, 0.4163], ["Ga", 0.1667, 0.1667, 0.4163], ["Ga", 0.3333, 0.5, 0.4163], ["Ga", 0.5, 0.8333, 0.4163], ["Ga", 0.5, 0.3333, 0.4163], ["Ga", 0.6667, 0.6667, 0.4163], ["Ga", 0.8333, 1.0, 0.4163], ["Ga", 0.6667, 0.1667, 0.4163], ["Ga", 0.8333, 0.5, 0.4163], ["Ga", 0.0, 0.8333, 0.4163], ["Ga", 1.0, 0.3333, 0.4163], ["N", 0.0, 0.5, 0.4032], ["N", 0.1667, 0.8333, 0.4032], ["N", 0.0, 0.0, 0.4032], ["N", 0.1667, 0.3333, 0.4032], ["N", 0.3333, 0.6667, 0.4032], ["N", 0.3333, 0.1667, 0.4032], ["N", 0.5, 0.5, 0.4032], ["N", 0.6667, 0.8333, 0.4032], ["N", 0.5, 0.0, 0.4032], ["N", 0.6667, 0.3333, 0.4032], ["N", 0.8333, 0.6667, 0.4032], ["N", 0.8333, 0.1667, 0.4032], ["Ga", 0.0, 0.5, 0.3629], ["Ga", 0.1667, 0.8333, 0.3629], ["Ga", 0.0, 0.0, 0.3629], ["Ga", 0.1667, 0.3333, 0.3629], ["Ga", 0.3333, 0.6667, 0.3629], ["Ga", 0.3333, 0.1667, 0.3629], ["Ga", 0.5, 0.5, 0.3629], ["Ga", 0.6667, 0.8333, 0.3629], ["Ga", 0.5, 0.0, 0.3629], ["Ga", 0.6667, 0.3333, 0.3629], ["Ga", 0.8333, 0.6667, 0.3629], ["Ga", 0.8333, 0.1667, 0.3629], ["N", 0.1667, 0.6667, 0.3498], ["N", 0.3333, 1.0, 0.3498], ["N", 0.1667, 0.1667, 0.3498], ["N", 0.3333, 0.5, 0.3498], ["N", 0.5, 0.8333, 0.3498], ["N", 0.5, 0.3333, 0.3498], ["N", 0.6667, 0.6667, 0.3498], ["N", 0.8333, 1.0, 0.3498], ["N", 0.6667, 0.1667, 0.3498], ["N", 0.8333, 0.5, 0.3498], ["N", 0.0, 0.8333, 0.3498], ["N", 1.0, 0.3333, 0.3498], ["H", 0.3333, 1.0, 0.3288], ["H", 0.1667, 0.1667, 0.3288], ["H", 0.3333, 0.5, 0.3288], ["H", 0.5, 0.8333, 0.3288], ["H", 0.6667, 0.6667, 0.3288], ["H", 0.6667, 0.1667, 0.3288], ["H", 0.8333, 0.5, 0.3288], ["H", 0.0, 0.8333, 0.3288], ["H", 1.0, 0.3333, 0.3288], ["Ga", 0.9968, 0.4957, 0.9987], ["Ga", 0.1631, 0.8306, 0.0019], ["Ga", 0.9991, 0.0001, 0.0016], ["Ga", 0.1637, 0.3309, 0.9978], ["Ga", 0.3282, 0.6622, 0.0017], ["Ga", 0.3324, 0.1611, 0.9996], ["Ga", 0.4973, 0.494, 0.0002], ["Ga", 0.6632, 0.8292, 0.0006], ["Ga", 0.4983, 0.9969, 0.0003], ["Ga", 0.6675, 0.3329, 0.0007], ["Ga", 0.8289, 0.6651, 0.9993], ["Ga", 0.8287, 0.1597, 0.9993], ["N", 0.1605, 0.6618, 0.0135], ["N", 0.3319, 0.9959, 0.0136], ["N", 0.1685, 0.1674, 0.0127], ["N", 0.3309, 0.495, 0.0127], ["N", 0.4964, 0.8292, 0.0141], ["N", 0.4997, 0.3302, 0.0134], ["N", 0.663, 0.6621, 0.0129], ["N", 0.8303, 0.9956, 0.0138], ["N", 0.6653, 0.1654, 0.0128], ["N", 0.8332, 0.5011, 0.0126], ["N", 0.9957, 0.8303, 0.0136], ["N", 0.9955, 0.3285, 0.0124], ["Ga", 0.1654, 0.6656, 0.0534], ["Ga", 0.3337, 1.0, 0.0534], ["Ga", 0.1676, 0.1678, 0.0529], ["Ga", 0.3327, 0.4986, 0.053], ["Ga", 0.4997, 0.833, 0.0536], ["Ga", 0.5, 0.333, 0.0533], ["Ga", 0.6664, 0.6662, 0.0531], ["Ga", 0.8328, 0.9997, 0.0535], ["Ga", 0.6668, 0.1666, 0.0531], ["Ga", 0.834, 0.5007, 0.0529], ["Ga", 0.999, 0.8328, 0.0535], ["Ga", 0.9995, 0.3326, 0.0526], ["N", 0.0, 0.5, 0.0665], ["N", 0.1667, 0.8333, 0.0665], ["N", 0.0, 0.0, 0.0665], ["N", 0.1667, 0.3333, 0.0665], ["N", 0.3333, 0.6667, 0.0665], ["N", 0.3333, 0.1667, 0.0665], ["N", 0.5, 0.5, 0.0665], ["N", 0.6667, 0.8333, 0.0665], ["N", 0.5, 0.0, 0.0665], ["N", 0.6667, 0.3333, 0.0665], ["N", 0.8333, 0.6667, 0.0665], ["N", 0.8333, 0.1667, 0.0665], ["Ga", 0.0, 0.5, 0.1067], ["Ga", 0.1667, 0.8333, 0.1067], ["Ga", 0.0, 0.0, 0.1067], ["Ga", 0.1667, 0.3333, 0.1067], ["Ga", 0.3333, 0.6667, 0.1067], ["Ga", 0.3333, 0.1667, 0.1067], ["Ga", 0.5, 0.5, 0.1067], ["Ga", 0.6667, 0.8333, 0.1067], ["Ga", 0.5, 0.0, 0.1067], ["Ga", 0.6667, 0.3333, 0.1067], ["Ga", 0.8333, 0.6667, 0.1067], ["Ga", 0.8333, 0.1667, 0.1067], ["N", 0.1667, 0.6667, 0.1199], ["N", 0.3333, 1.0, 0.1199], ["N", 0.1667, 0.1667, 0.1199], ["N", 0.3333, 0.5, 0.1199], ["N", 0.5, 0.8333, 0.1199], ["N", 0.5, 0.3333, 0.1199], ["N", 0.6667, 0.6667, 0.1199], ["N", 0.8333, 1.0, 0.1199], ["N", 0.6667, 0.1667, 0.1199], ["N", 0.8333, 0.5, 0.1199], ["N", 0.0, 0.8333, 0.1199], ["N", 1.0, 0.3333, 0.1199], ["Ga", 0.1667, 0.6667, 0.1601], ["Ga", 0.3333, 1.0, 0.1601], ["Ga", 0.1667, 0.1667, 0.1601], ["Ga", 0.3333, 0.5, 0.1601], ["Ga", 0.5, 0.8333, 0.1601], ["Ga", 0.5, 0.3333, 0.1601], ["Ga", 0.6667, 0.6667, 0.1601], ["Ga", 0.8333, 1.0, 0.1601], ["Ga", 0.6667, 0.1667, 0.1601], ["Ga", 0.8333, 0.5, 0.1601], ["Ga", 0.0, 0.8333, 0.1601], ["Ga", 1.0, 0.3333, 0.1601], ["N", 0.0, 0.5, 0.1732], ["N", 0.1667, 0.8333, 0.1732], ["N", 0.0, 0.0, 0.1732], ["N", 0.1667, 0.3333, 0.1732], ["N", 0.3333, 0.6667, 0.1732], ["N", 0.3333, 0.1667, 0.1732], ["N", 0.5, 0.5, 0.1732], ["N", 0.6667, 0.8333, 0.1732], ["N", 0.5, 0.0, 0.1732], ["N", 0.6667, 0.3333, 0.1732], ["N", 0.8333, 0.6667, 0.1732], ["N", 0.8333, 0.1667, 0.1732], ["Ga", 0.0, 0.5, 0.2134], ["Ga", 0.1667, 0.8333, 0.2134], ["Ga", 0.0, 0.0, 0.2134], ["Ga", 0.1667, 0.3333, 0.2134], ["Ga", 0.3333, 0.6667, 0.2134], ["Ga", 0.3333, 0.1667, 0.2134], ["Ga", 0.5, 0.5, 0.2134], ["Ga", 0.6667, 0.8333, 0.2134], ["Ga", 0.5, 0.0, 0.2134], ["Ga", 0.6667, 0.3333, 0.2134], ["Ga", 0.8333, 0.6667, 0.2134], ["Ga", 0.8333, 0.1667, 0.2134], ["N", 0.1667, 0.6667, 0.2265], ["N", 0.3333, 1.0, 0.2265], ["N", 0.1667, 0.1667, 0.2265], ["N", 0.3333, 0.5, 0.2265], ["N", 0.5, 0.8333, 0.2265], ["N", 0.5, 0.3333, 0.2265], ["N", 0.6667, 0.6667, 0.2265], ["N", 0.8333, 1.0, 0.2265], ["N", 0.6667, 0.1667, 0.2265], ["N", 0.8333, 0.5, 0.2265], ["N", 0.0, 0.8333, 0.2265], ["N", 1.0, 0.3333, 0.2265], ["H", 0.3333, 1.0, 0.2475], ["H", 0.1667, 0.1667, 0.2475], ["H", 0.3333, 0.5, 0.2475], ["H", 0.5, 0.8333, 0.2475], ["H", 0.6667, 0.6667, 0.2475], ["H", 0.6667, 0.1667, 0.2475], ["H", 0.8333, 0.5, 0.2475], ["H", 0.0, 0.8333, 0.2475], ["H", 1.0, 0.3333, 0.2475], ["Zn", 0.8429, 0.3453, 0.6297], ["O", 0.4371, 0.8318, 0.8124], ["Zn", 0.3129, 0.8175, 0.95], ["Al", 0.0418, 0.0277, 0.8408], ["Zn", 0.925, 0.5787, 0.8832], ["Zn", 0.6823, 0.1511, 0.8484], ["Zn", 0.2286, 0.575, 0.7353], ["O", 0.9588, 0.3832, 0.6608], ["O", 0.0372, 0.6862, 0.6708], ["O", 0.809, 0.659, 0.8023], ["Al", 0.7948, 0.6738, 0.9243], ["Zn", 0.6651, 0.4776, 0.7868], ["Zn", 0.1861, 0.5688, 0.8655], ["O", 0.1565, 0.8393, 0.9636], ["Zn", 0.9265, 0.4842, 0.6911], ["O", 0.3261, 0.4837, 0.7201], ["Al", 0.6812, 0.7111, 0.8002], ["O", 0.6682, 0.5266, 0.6704], ["O", 0.3998, 0.6465, 0.9155], ["O", 0.3465, 0.8897, 0.9133], ["O", 0.8056, 0.2887, 0.9163], ["O", 0.4865, 0.8685, 0.7601], ["O", 0.9444, 0.1333, 0.9074], ["O", 0.4693, 0.0961, 0.7185], ["Zn", 0.6087, 0.4286, 0.8505], ["O", 0.6411, 0.8203, 0.9629], ["O", 0.5966, 0.2507, 0.8609], ["O", 0.507, 0.5124, 0.6154], ["O", 0.6159, 0.722, 0.8334], ["O", 0.2407, 0.5943, 0.6679], ["O", 0.5026, 0.4822, 0.9613], ["O", 0.2457, 0.2132, 0.7365], ["O", 0.8134, 0.1416, 0.7688], ["O", 0.8452, 0.8221, 0.6738], ["O", 0.3938, 0.728, 0.8676], ["O", 0.5346, 0.38, 0.7212], ["Zn", 0.305, 0.2501, 0.6513], ["O", 0.0657, 0.8984, 0.8234], ["Al", 0.7946, 0.2689, 0.7873], ["O", 0.0145, 0.519, 0.6128], ["Zn", 0.3459, 0.0605, 0.9261], ["O", 0.376, 0.1723, 0.9632], ["Zn", 0.9939, 0.2497, 0.6772], ["O", 0.3443, 0.7505, 0.7124], ["Zn", 0.4709, 0.5665, 0.8903], ["O", 0.4672, 0.2495, 0.667], ["O", 0.2144, 0.1024, 0.9102], ["Al", 0.3367, 0.7812, 0.7823], ["Zn", 0.5027, 0.6735, 0.6302], ["O", 0.3385, 0.6722, 0.6142], ["Al", 0.6835, 0.6763, 0.6851], ["O", 0.3284, 0.8749, 0.668], ["O", 0.6925, 0.9748, 0.7177], ["O", 0.1674, 0.8467, 0.6138], ["Zn", 0.6265, 0.2774, 0.735], ["Zn", 0.617, 0.974, 0.7902], ["Al", 0.9443, 0.2892, 0.8973], ["Zn", 0.687, 0.0207, 0.6291], ["Al", 0.2067, 0.7142, 0.6861], ["O", 0.2059, 0.1623, 0.851], ["Zn", 0.4004, 0.6312, 0.6903], ["O", 0.3079, 0.6496, 0.9639], ["Zn", 0.9932, 0.1512, 0.9466], ["Zn", 0.9906, 0.1593, 0.6276], ["O", 0.9698, 0.119, 0.8231], ["O", 0.1431, 0.3269, 0.9603], ["Al", 0.154, 0.9456, 0.792], ["Zn", 0.4889, 0.935, 0.7226], ["O", 0.6757, 0.358, 0.962], ["O", 0.1523, 0.3304, 0.616], ["O", 0.9827, 0.4816, 0.9607], ["Zn", 0.7748, 0.9964, 0.8849], ["Zn", 0.5045, 0.5133, 0.7395], ["Al", 0.6501, 0.9736, 0.9481], ["Zn", 0.3452, 0.8365, 0.6311], ["Zn", 0.947, 0.6859, 0.8307], ["Zn", 0.0378, 0.8618, 0.6839], ["O", 0.171, 0.4222, 0.8388], ["Zn", 0.0051, 0.6676, 0.6322], ["O", 0.7387, 0.345, 0.6997], ["Al", 0.9948, 0.2834, 0.8343], ["O", 0.513, 0.9927, 0.6151], ["O", 0.9488, 0.3548, 0.8061], ["Zn", 0.1145, 0.75, 0.7415], ["Al", 0.8304, 0.4162, 0.9413], ["Zn", 0.0316, 0.0017, 0.8986], ["O", 0.0063, 0.9923, 0.6142], ["O", 0.4343, 0.4201, 0.8667], ["Zn", 0.3152, 0.3418, 0.8304], ["Zn", 0.8493, 0.1435, 0.731], ["O", 0.5725, 0.5906, 0.7749], ["O", 0.7205, 0.3531, 0.769], ["Zn", 0.1664, 0.4523, 0.7976], ["O", 0.5034, 0.9769, 0.9628], ["O", 0.6873, 0.3511, 0.6147], ["Zn", 0.6487, 0.2802, 0.8976], ["O", 0.3023, 0.1548, 0.6147], ["Al", 0.2248, 0.1922, 0.7725], ["O", 0.7874, 0.5906, 0.8587], ["Al", 0.5982, 0.3684, 0.689], ["Zn", 0.4918, 0.1906, 0.8062], ["Zn", 0.6562, 0.4909, 0.6308], ["Zn", 0.8343, 0.8326, 0.633], ["O", 0.2396, 0.6047, 0.7738], ["O", 0.6437, 0.1483, 0.8076], ["O", 0.1746, 0.0187, 0.6616], ["O", 0.8464, 0.6986, 0.9612], ["Zn", 0.6396, 0.8127, 0.7465], ["O", 0.8056, 0.1159, 0.9621], ["Zn", 0.1537, 0.4884, 0.6362], ["Al", 0.5076, 0.3304, 0.9496], ["O", 0.6426, 0.6896, 0.719], ["Al", 0.1647, 0.9968, 0.6266], ["O", 0.094, 0.454, 0.9018], ["O", 0.9604, 0.8216, 0.9171], ["O", 0.7266, 0.8733, 0.7837], ["O", 0.6195, 0.9352, 0.9125], ["Al", 0.4435, 0.814, 0.9006], ["O", 0.1381, 0.8948, 0.7177], ["O", 0.0673, 0.0258, 0.7747], ["O", 0.0104, 0.9986, 0.9638], ["O", 0.8397, 0.1824, 0.6105], ["O", 0.5184, 0.3683, 0.8148], ["O", 0.8431, 0.0731, 0.6572], ["O", 0.2406, 0.3282, 0.7918], ["O", 0.908, 0.9338, 0.8666], ["O", 0.0539, 0.6291, 0.8553], ["Al", 0.2041, 0.3061, 0.7123], ["O", 0.6689, 0.6777, 0.9034], ["O", 0.1977, 0.8246, 0.7771], ["O", 0.6443, 0.9664, 0.8553], ["O", 0.4956, 0.2771, 0.9154], ["Al", 0.0134, 0.8517, 0.9515], ["O", 0.886, 0.2523, 0.8629], ["O", 0.8398, 0.6718, 0.6159], ["Zn", 0.7446, 0.9327, 0.6838], ["Zn", 0.3831, 0.0592, 0.675], ["O", 0.6807, 0.8436, 0.6146], ["O", 0.5697, 0.7257, 0.6681], ["Zn", 0.3263, 0.2379, 0.8841], ["Zn", 0.291, 0.0727, 0.727], ["O", 0.8209, 0.5313, 0.9169], ["Zn", 0.4877, 0.6453, 0.9487], ["Zn", 0.1607, 0.4907, 0.9401], ["O", 0.0803, 0.5991, 0.717], ["O", 0.1925, 0.2827, 0.6763], ["Zn", 0.91, 0.0443, 0.7865], ["Al", 0.5173, 0.8072, 0.8411], ["O", 0.0257, 0.2624, 0.717], ["Zn", 0.7475, 0.7383, 0.8647], ["O", 0.3172, 0.1072, 0.7862]]}, "definitions": "The barrier for holes is the channel's valence edge less the insulator's, and that for electrons is the insulator's conduction edge less the channel's. By our own rule, the glass's valence edge passes over one filled level for every 20 anions, which in oxides usually puts it 0.2 to 0.7 eV under the highest, and with nitrogen can put it further. Its conduction edge passes over up to as many empty levels that are spread over fewer than ten atoms.", "run_times": ["r²SCAN and HSE06 on the channel's crystal (4 atoms): 11 s on 16 vCPUs (Intel Xeon).", "melt, quench and vibrations of the glass with PET-MAD, 6 runs (129 atoms): 1,602 to 2,040 s each on 4 vCPUs (AMD EPYC, Intel Xeon).", "r²SCAN relaxation of the glass in the DFT code, 6 runs (129 atoms): 251 to 1,633 s each on 16 vCPUs (Intel Xeon).", "levels of the glass in the DFT code, once with HSE06 and twice with dielectric-dependent PBE0, 6 runs (129 atoms): 436 to 1,385 s each on 16 vCPUs (Intel Xeon).", "melt and quench of the insulator on the channel with PET-MAD, 10 runs (319 atoms): 819 to 1,285 s each on 16 vCPUs (AMD EPYC, Intel Xeon).", "r²SCAN relaxation of the stack in the DFT code, 10 runs (409 atoms): 409 to 1,229 s each on 16 vCPUs (Intel Xeon)."]}